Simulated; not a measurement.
{"formula": "ScSbSe3", "space_group": "P2_1/m", "property": "point defect", "of": {"defect": "Sb on Sc's site"}, "method": {"name": "r²SCAN+rVV10 supercell at one k-point, searched from several starting structures in PBEsol, corrected for its size, and set against HSE06's band edges", "program": "VASP 6.6.1, with our DFT code for the band edges and the permittivity, and pydefect 0.10.1 for the correction", "known_error": "This sort of defect wasn't checked systematically, but donors' levels deeper than 0.1 eV were 0.4 eV from measured ones on average, and anion vacancies' 0.6 eV; formation energies were 0.5 eV off for Schottky and Frenkel pairs, nearly all in halides, and a like calculation of neutral oxygen vacancies was 0.8 eV off."}, "notes": ["Charges from +2 to 0 were calculated, in a supercell of 50 atoms whose images lie 10.5 Å apart. There, at one mean-value k-point, away from Γ, VASP relaxed ten defect structures with PBEsol, and then, with r²SCAN+rVV10, the best at each charge that the defect held. A relaxation stops, often at its first step in the second functional, once it is predicted to gain under 4 meV more in the first or 8 meV in the second, and that gain is counted. One that runs out of steps may have up to 50 meV left. The size correction (after Kumagai and Oba) uses a static permittivity of 8 to 26 by axis.", "Only the nearest neighbours are listed, so longer bonds may be left out.", "The remaining notes are on the crystal's structure and ground state.", "Without spin–orbit coupling, a narrow gap in r²SCAN+rVV10 of a compound of Sb, Te, Hg or Tl can be too wide as well as too narrow."], "caution": "Some of these results are doubtful; see the notes after them.", "structure": {"cell": {"a": 7.007, "b": 3.888, "c": 9.657, "beta": 89.94}, "sites": [["Sc", "2e", 0.0688, 0.25, 0.326], ["Sb", "2e", 0.4195, 0.25, 0.7017], ["Se", "2e", 0.0876, 0.25, 0.8323], ["Se", "2e", 0.397, 0.25, 0.1587], ["Se", "2e", 0.7772, 0.25, 0.5095]], "relaxed_in": "r²SCAN+rVV10", "starting_structure": "a calculated one from the Alexandria database"}, "values": {"host_band_gap_eV": 1.13, "stable_charges": [0], "further_charges_may_be_stable": true, "transition_levels": [], "formation_energy_with_fermi_level_at_valence_band_top_eV": {"0": 0.03}, "formation_energy_with_fermi_level_in_mid_gap_eV": 0.03, "growth_for_these_energies": {"favours_the_defect": "most", "chemical_potentials_from_elements_at_0_K_eV": {"Sb": -0.72, "Sc": -4.94}, "in_equilibrium_with": ["the phases into which the crystal would decompose, in its place", "solid Sb₂Se₃ from the Materials Project", "solid Sc₂Se₃ from the Materials Project"]}}, "ground_state": {"method": "r²SCAN+rVV10", "program": "our DFT code", "energy_above_hull_meV_per_atom": 27, "magnetic_order": "none"}, "notes_on_the_results": {"notes": ["Aligned by the mean electrostatic potential, HSE06's valence-band top lies 0.10 eV below r²SCAN+rVV10's, and its conduction-band bottom 0.26 eV above r²SCAN+rVV10's, whose gap is 0.78 eV with the supercell's settings. These values leave out spin–orbit coupling, which narrows the ground state's gap by 0.04 eV. Unless it is said below, a deep level stays put while those edges move, so its depth changes by that edge's shift.", "The defect is neutral at every Fermi level, with no level in the gap.", "At a charge of 0, it has 6 Se at 2.74 to 2.94 Å, where Sc had 6 Se at 2.70 to 2.81 Å.", "These energies put the crystal 27 meV per atom above its competing phases of other formulas, which is within the functional's error, so it is taken as level with them, which narrows the chemical potentials' range or fixes them.", "No run was made at a negative charge, since the search stops where PBEsol shows no level of the defect's own for more electrons, so such a state isn't ruled out."]}, "run_times": {"this_property": ["Our DFT code, r²SCAN single point, 2 runs (10 atoms): 7 s (36 k-points) and 13 s (144 k-points) on 4 vCPUs (AMD EPYC).", "Our DFT code, r²SCAN single point with band energies (10 atoms, 96 k-points, bands at 139 k-points): 12 s on 16 vCPUs (AMD EPYC).", "Our DFT code, r²SCAN single point with band energies, 2 runs (10 atoms): 13 s (72 k-points, bands at 4 k-points) and 18 s (96 k-points, bands at 40 k-points) on 4 vCPUs (AMD EPYC).", "Our DFT code, HSE06 single point with band energies (10 atoms, 72 k-points, bands at 2 k-points): 2.9 min on 16 vCPUs (AMD EPYC).", "Our DFT code, r²SCAN DFPT Γ-point phonons, permittivity and Born charges with their ground state (10 atoms, 96 k-points, further k-points of its own for the field's response): 82 s on 16 vCPUs (AMD EPYC).", "pydefect, finite-size charge corrections, 5 runs: 2 to 3 s each on 4 vCPUs, summing to 12 s.", "Its runs, timed or not, include those on the perfect crystal, and any on an element, but not those behind its hull of competing phases."]}}